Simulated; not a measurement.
{"formula": "NbO(PO4)", "space_group": "Pnma", "property": "orbital make-up of the electronic states", "method": {"name": "r²SCAN, with Löwdin's projections of the states", "program": "our DFT code", "known_error": "In our tests on 61 crystals, our DFT code and VASP agreed within 0.05 eV on a centre and 1 point on a share nine times in ten, but another choice of orbitals often changes a share by 10 to 60% of itself, and typically moves a centre by 0.1 eV, or by 0.3 for an early metal's d and 0.7 for a metal's p."}, "notes": ["Our DFT code projects the states on free atoms' orbitals, made orthogonal by Löwdin's method, and our own script averages over energy, so counts and shares are approximate.", "A shell's centre is the mean energy of the middle 80% of its filled states, over all its element's atoms, and its marks are the means around their 10% and 90% points. Its count includes its share of the bonds, so a formally empty shell has one too.", "What a shell has below the lowest energy that is counted, as in the 2s bands of N, O and F, is left out, so its count can be short.", "Energies are from the valence-band top, and states are counted down to −12 eV. A shell may have gaps between its marks, so its centre is a mean and needn't be a level. Weight in a distant band can pull a mark far out, and the centre too.", "The shares of the highest filled and the lowest empty state are means over any states that are degenerate with them. Those within 0.3 eV can differ, since a flatter band nearby can outweigh that state.", "The rest of the states lies in shells that aren't named, such as most elements' outer s, or in no orbital, as between the atoms. Most metals' empty p shells aren't projected on, so their neighbours' counts and shares take in part of that weight.", "The remaining notes are on the crystal's structure and ground state.", "A crystal with this formula and space group has been made, but this one began from another, predicted structure, and needn't have the same arrangement of atoms.", "In a wide-gap oxide of Ti, V, Nb, Ta, Mo or W, the gap in r²SCAN is typically 0 to 15% below the measured edge of absorption, by our tests."], "structure": {"cell": {"a": 7.553, "b": 6.466, "c": 7.504}, "sites": [["Nb", "4c", 0.1533, 0.25, 0.2409], ["P", "4c", 0.3774, 0.25, 0.6199], ["O", "4c", 0.0461, 0.25, 0.9938], ["O", "4c", 0.2128, 0.25, 0.4979], ["O", "4c", 0.3795, 0.25, 0.1758], ["O", "8d", 0.1263, 0.5581, 0.2381]], "relaxed_in": "r²SCAN", "starting_structure": "a calculated one from the Materials Project"}, "values": {"filled_shells": {"Nb 4d": {"electrons_per_atom": 2.5, "centre_eV": -3.71, "lower_mark_eV": -7.0, "upper_mark_eV": -1.4}, "P 3p": {"electrons_per_atom": 1.0, "centre_eV": -5.26, "lower_mark_eV": -6.5, "upper_mark_eV": -2.3}, "O 2p": {"electrons_per_atom": 4.9, "centre_eV": -2.66, "lower_mark_eV": -6.2, "upper_mark_eV": -0.6}}, "shares_within_0.3_eV_of_the_valence_band_top_percent": {"O 2p": 98, "Nb 4d": 1, "the rest": 1}, "shares_within_0.3_eV_of_the_conduction_band_bottom_percent": {"Nb 4d": 74, "O 2p": 17, "P 3p": 4, "the rest": 5}, "shares_of_the_highest_filled_state_percent": {"O 2p": 99, "the rest": 1}, "shares_of_the_lowest_empty_state_percent": {"Nb 4d": 75, "O 2p": 13, "P 3p": 7, "the rest": 5}}, "ground_state": {"method": "r²SCAN", "program": "our DFT code", "energy_above_hull_meV_per_atom": 11, "magnetic_order": "none"}, "notes_on_the_results": {"notes": ["The remaining notes are on the crystal's structure and ground state.", "The crystal lies 11 meV per atom above another structure of this formula, a measured one (COD 8103499) in space group P2_1/c."]}, "run_times": {"this_property": ["Our DFT code, r²SCAN single point with density of states (28 atoms, 4×4×4 k-mesh, 576-point k-mesh for the density of states): 1.7 min on 16 vCPUs (Intel Xeon)."]}}